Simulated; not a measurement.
{"property": "core-level binding energies and their shifts (XPS)", "surface": "α-cristobalite SiO₂(101) with 4.9 OCH₃ per nm²", "species": "AlMe2Cl (chlorodimethylaluminium), after a reaction on the surface. It is split into CH3AlCl (bonded to the surface's O) and C2H6 (with CH3 from the slab, with no bond to the surface). Within the adsorbate 1 Al–C bond opened. Within the slab 1 C–O bond opened.", "structure_from": "r²SCAN+rVV10 in our DFT code relaxed it, after a search with a learned potential. That search was for the whole adsorbate and met this product on the way, so other products may lie lower, and the barrier to it wasn't calculated. In that functional it lies at -3.35 eV from the clean slab and the free adsorbate.", "series": ["Core levels of the products of the adsorption of the methylaluminium chlorides on α-cristobalite SiO₂(101) with 4.9 OCH₃ per nm², changing the number of Cl", "Core levels of the products of the adsorption of compounds of Al on α-cristobalite SiO₂(101) with 4.9 OCH₃ per nm², changing the ligands", "Core levels of the products of the adsorption of AlMe2Cl on α-cristobalite SiO₂(101), changing how the surface is ended"], "slab": "The slab was cut from the bulk crystal, with two sheets of tetrahedra. Its lowest layers are held at the bulk's places, and their cut bonds are capped with H. Its top was annealed with the learned potential PET-MAD-S 1.6, and r²SCAN+rVV10 then chose among several forms. Here its cell has 64 O, 32 Si, 38 H, 10 C, Al and Cl in all, on 1.63 nm², which makes 0.61 of the added species per nm².", "definition": "A binding energy is the energy that takes one electron out of that atom's core shell, with the other electrons relaxed and the nuclei held, as in the main line of an X-ray photoelectron spectrum (XPS). It counts from the clean face's vacuum level, with the substrate's own lines held where they are on the clean face, as spectra are aligned in practice. A measured spectrum counts from the sample's Fermi level, and so lies several eV lower, so it's the distances between the lines here, the substrate's included, that compare with one. A shift is this line less the other, so that a positive one is a higher binding energy. Its initial-state part is the change in the depth of the shell's Kohn–Sham level without a hole, and its final-state part is the rest, which is negative where the hole is better screened. Satellites, multiplets and vibrations are left out.", "method": "Plane-wave PAW DFT in VASP 6.6.1, in r²SCAN, HSE06 and PBEsol, all on that one structure, with a cutoff of 450 eV, real-space projectors, Gaussian smearing of 0.05 eV, the Γ point, and the Coulomb kernel cut off across the vacuum. The PAW files are O, Si_GW, H, C, Al_GW and Cl_GW. Each energy is the difference of two self-consistent total energies, with and without the hole (ΔSCF). The hole is spherical and has no spin, and the rest of the core is frozen. The runs have no spin. The electron leaves the slab. Our own classical correction turns the thin slab, with a hole in every cell, into a thick solid with one hole. It treats the hole as a charge in a layered dielectric (after Komsa and Pasquarello, Phys. Rev. Lett. 110, 095505, 2013), whose permittivity is the slab's own answer to a field in r²SCAN. With a hole the bands' fillings are held, with few or no empty bands, so VASP's warnings of too few bands and of their order are expected. The energy is minimised until a step gains under 3 meV, or for at most 16 steps (twice, if those still gain over 30), in PBEsol from the ground state's orbitals, and then in each other functional from the last one's. That aims at the state which grows out of the ground state, though where the hole pulls an empty level down, electrons can drift into it. Charges are Bader's, from critic2, and count the hole's own. They're only a rough guide to a shift, since a hole makes its atom's basin swell, and the border between two atoms of one element moves easily. So a species' gain of Bader electrons overstates what the hole draws from the slab, most of all where its atom is bonded to the surface. A bond here is a distance within about 0.4 Å of the sum of two covalent radii. For H that is 0.3 Å, so a line's fragment may be named without an H that bridges to the surface.", "scale": "The calculation gives only differences, so each functional is made to match one measured line of each element, which no shift depends on: Al 2p3/2 at 72.7 eV from the Fermi level in aluminium (as given by Preobrajenski et al., 2021), with HSE06 made to match r²SCAN on AlCl3 gas instead; C 1s at 290.84 eV in CH4 gas (as given by Wang and Chong, 2025); Cl 2p3/2 at 207.39 eV in HCl gas (as given by Beach, 1985); O 1s at 539.9 eV in H2O gas (as given by Ozaki et al., 2016); Si 2p3/2 at 107.1 eV in SiH4 gas (our estimate from the 107.3 eV that Ozaki et al., 2016 give for Si 2p, which we take for the doublet's centre). ", "known_errors": "Our lab check was on OH, water and small molecules on oxides, half of them on TiO₂. r²SCAN missed 14 measured shifts between two lines of one element in one sample by 0.30 eV on average, or 11% of their mean size (HSE06 by 0.31 eV and PBEsol by 0.29 eV), and by 1.1 at most, and had the right sign in 14 of the 14 of 0.2 eV or more. It missed 4 distances between lines of unlike elements by 0.34 eV on average, or 0.16% (HSE06 by 0.26 eV and PBEsol by 0.53 eV), and by 0.5 at most. That met our own marks. It had no case like this one, with such a species on this sort of substrate, so these values' errors may be larger. The scale of Al is set in a metallic crystal, and carries over to other materials less well. On such scales r²SCAN's binding energies of gases were off from measurements by -0.1 to +0.1 eV for Sn, -1.2 to -0.3 eV for Ti, -1.1 to -0.3 eV for Cr, +0.3 to +0.4 eV for Fe and +0.2 to +0.9 eV for Co (at most 0.3%), and no other element was tested. A distance between such a line and another element's has that error too, and shifts between like compounds should be surer. On the molecules by which we chose the PAW files, r²SCAN's shifts differed on average from those of all-electron PySCF, whose whole core relaxes, by 0.15 eV for Al (6%; 6 molecules; 0.09 eV in the final-state part alone), 0.05 eV for C (1%; 10 molecules; 0.03 eV in the final-state part alone), 0.09 eV for Cl (3%; 7 molecules; 0.03 eV in the final-state part alone), 0.03 eV for O (2%; 8 molecules; 0.05 eV in the final-state part alone) and 0.18 eV for Si (7%; 6 molecules; 0.11 eV in the final-state part alone). In tests on a few insulators and semiconductors, a line moved by 0.03 eV on average and 0.16 at most with the holes twice as far apart, at the same coverage (21 holes, in PBEsol); by 0.03 eV on average and 0.10 at most with a thicker slab (9 holes, in PBEsol); by 0.01 eV on average and 0.08 at most with a finer k-mesh (15 holes, in PBEsol); by 0.03 eV on average and 0.13 at most with a cutoff of 600 eV and exact projectors (9 holes, in r²SCAN). Between our thin slabs of one compound, the distance of the substrate's own lines from each other varies by up to about 0.4 eV (0.7 in SrTiO₃). No shift of a surface species from a free molecule was checked against measurements, and such a one also has the error of the face's vacuum level. The lines are for this coverage, and include the field of the species in the other cells. In three PBEsol tests outside metals, a quarter of the coverage moved a line by 0.14 to 0.37 eV, or 14 to 27% of the species' change to the vacuum level. A line also depends on its structure: bonds 0.02 Å shorter moved one molecule's Hf 4f by 0.22 eV.", "substrate": {"about": "Its own lines are of a hole on one atom near the clean slab's middle, which is only 5 Å under its outermost atoms, moved by their initial-state shifts to the mean of that element's atoms there.", "binding_energy_eV": {"Si 2p3/2": {"r²SCAN": 107.61, "HSE06": 107.63, "PBEsol": 107.39}, "O 1s": {"r²SCAN": 536.85, "HSE06": 536.8, "PBEsol": 536.86}}, "electronic_permittivity_in_the_slab's_middle_in_r²SCAN": 2.2, "change_of_the_vacuum_level_from_the_clean_face's_in_r²SCAN_eV": 0.5}, "lines": [{"line": "Al 2p3/2", "atom": "Al1", "which_is": "Al in CH3AlCl, bonded to C and Cl, and to 2 O of the surface", "atoms_like_it_with_itself": 1, "bond_lengths_ang": {"C": [1.94], "Cl": [2.15], "surface O": [1.73, 1.98]}, "height_over_the_clean_face's_outermost_heavy_atom_ang": -0.1, "binding_energy_eV": {"r²SCAN": 78.75, "HSE06": 78.71, "PBEsol": 78.59}, "shifts": [{"from": "free AlMe2Cl's Al bonded to 2 C and Cl", "eV": {"r²SCAN": -1.71, "HSE06": -1.73, "PBEsol": -1.78}, "initial-state_part_in_r²SCAN_eV": -0.9, "final-state_part_in_r²SCAN_eV": -0.81}], "in_r²SCAN": {"bader_charge_without_and_with_the_hole_e": [2.4, 2.66], "species'_gain_of_bader_electrons_with_the_hole": 0.22, "correction_for_the_hole's_images_already_included_eV": 2.13}}, {"line": "C 1s", "atom": "C2", "which_is": "C in CH3, bonded to 3 H, and to C of the surface", "atoms_like_it_with_itself": 1, "bond_lengths_ang": {"H": [1.09, 1.09, 1.09], "surface C": [1.52]}, "height_over_the_clean_face's_outermost_heavy_atom_ang": 1.6, "binding_energy_eV": {"r²SCAN": 289.0, "HSE06": 289.0, "PBEsol": 289.0}, "shifts": [{"from": "free AlMe2Cl's C bonded to 3 H and Al", "eV": {"r²SCAN": -0.9, "HSE06": -0.94, "PBEsol": -1.0}, "initial-state_part_in_r²SCAN_eV": -0.57, "final-state_part_in_r²SCAN_eV": -0.33}], "in_r²SCAN": {"bader_charge_without_and_with_the_hole_e": [-0.01, -1.09], "species'_gain_of_bader_electrons_with_the_hole": 0.6, "correction_for_the_hole's_images_already_included_eV": 2.26}}, {"line": "Cl 2p3/2", "atom": "Cl3", "which_is": "Cl in CH3AlCl, bonded to Al", "atoms_like_it_with_itself": 1, "bond_lengths_ang": {"Al": [2.15]}, "height_over_the_clean_face's_outermost_heavy_atom_ang": 0.9, "binding_energy_eV": {"r²SCAN": 203.31, "HSE06": 203.28, "PBEsol": 203.33}, "shifts": [{"from": "free AlMe2Cl's Cl bonded to Al", "eV": {"r²SCAN": -2.04, "HSE06": -2.05, "PBEsol": -2.03}, "initial-state_part_in_r²SCAN_eV": -1.25, "final-state_part_in_r²SCAN_eV": -0.79}], "in_r²SCAN": {"bader_charge_without_and_with_the_hole_e": [-0.82, 0.01], "species'_gain_of_bader_electrons_with_the_hole": 0.09, "correction_for_the_hole's_images_already_included_eV": 2.19}}, {"line": "C 1s", "atom": "C4", "which_is": "C in CH3AlCl, bonded to 3 H and Al", "atoms_like_it_with_itself": 1, "bond_lengths_ang": {"H": [1.09, 1.09, 1.09], "Al": [1.94]}, "height_over_the_clean_face's_outermost_heavy_atom_ang": 1.2, "binding_energy_eV": {"r²SCAN": 287.98, "HSE06": 288.02, "PBEsol": 288.09}, "shifts": [{"from": "free AlMe2Cl's C bonded to 3 H and Al", "eV": {"r²SCAN": -1.92, "HSE06": -1.92, "PBEsol": -1.91}, "initial-state_part_in_r²SCAN_eV": -1.22, "final-state_part_in_r²SCAN_eV": -0.7}], "in_r²SCAN": {"bader_charge_without_and_with_the_hole_e": [-0.61, -1.35], "species'_gain_of_bader_electrons_with_the_hole": 0.07, "correction_for_the_hole's_images_already_included_eV": 2.22}}, {"line": "O 1s", "atom": "O5", "which_is": "surface O bonded to Si, and to Al of the species", "atoms_like_it_with_itself": 1, "bond_lengths_ang": {"Si": [1.59], "species Al": [1.73]}, "height_over_the_clean_face's_outermost_heavy_atom_ang": -1.3, "binding_energy_eV": {"r²SCAN": 535.72, "HSE06": 535.65, "PBEsol": 535.75}, "shifts": [{"from": "the substrate's own line", "eV": {"r²SCAN": -1.14, "HSE06": -1.15, "PBEsol": -1.11}, "initial-state_part_in_r²SCAN_eV": -1.03, "final-state_part_in_r²SCAN_eV": -0.11}], "in_r²SCAN": {"bader_charge_without_and_with_the_hole_e": [-1.63, -0.9], "correction_for_the_hole's_images_already_included_eV": 2.03}}, {"line": "C 1s", "atom": "C6", "which_is": "surface C bonded to 3 H, and to C of the species", "atoms_like_it_with_itself": 1, "bond_lengths_ang": {"H": [1.09, 1.09, 1.09], "species C": [1.52]}, "height_over_the_clean_face's_outermost_heavy_atom_ang": 0.4, "binding_energy_eV": {"r²SCAN": 288.72, "HSE06": 288.71, "PBEsol": 288.7}, "in_r²SCAN": {"bader_charge_without_and_with_the_hole_e": [0.04, -1.11], "correction_for_the_hole's_images_already_included_eV": 2.17}}, {"line": "O 1s", "atom": "O7", "which_is": "surface O bonded to C and Si, and to Al of the species", "atoms_like_it_with_itself": 1, "bond_lengths_ang": {"C": [1.47], "Si": [1.68], "species Al": [1.98]}, "height_over_the_clean_face's_outermost_heavy_atom_ang": -0.9, "binding_energy_eV": {"r²SCAN": 538.47, "HSE06": 538.44, "PBEsol": 538.5}, "shifts": [{"from": "the substrate's own line", "eV": {"r²SCAN": 1.62, "HSE06": 1.65, "PBEsol": 1.64}, "initial-state_part_in_r²SCAN_eV": 1.65, "final-state_part_in_r²SCAN_eV": -0.03}], "in_r²SCAN": {"bader_charge_without_and_with_the_hole_e": [-1.45, -0.84], "correction_for_the_hole's_images_already_included_eV": 2.07}}], "agreement_of_the_functionals": {"shifts_whose_sign_they_agree_on": 6, "shifts_whose_sign_they_disagree_on": 0, "their_mean_span": "0.04 eV, or 3% of the shifts' mean size"}, "clean_face's_top_atoms'_binding_energies_in_r²SCAN_eV": ["C bonded to 3 H and O, 0.0 Å deep: 291.12", "O bonded to C and Si, 0.8 Å deep: 537.05", "O bonded to 2 Si, 2.3 Å deep: 537.03", "O bonded to C and Si, 1.3 Å deep: 537.11", "O bonded to 2 Si, 2.7 Å deep: 536.99"], "structure": {"about": "In Å, with z along the outward normal. The atoms with lines are numbered, and the rest of the species and the slab's nearest atoms follow.", "cell_ang": [[12.857, 0.0, 0.0], [-2.052, 12.692, 0.0], [0.0, 0.0, 22.0]], "atoms": ["Al1 0.00 0.00 0.00", "C2 -3.40 -3.14 1.63", "Cl3 0.22 -1.92 0.94", "C4 -0.06 1.48 1.25", "O5 -1.16 -0.09 -1.27", "C6 -3.34 -2.14 0.48", "O7 1.78 0.26 -0.82", "H -1.07 1.68 1.60", "H 0.31 2.40 0.78", "H 0.56 1.29 2.13", "H -4.00 -2.76 2.46", "H -2.40 -3.34 2.02", "H -3.83 -4.08 1.31", "H -4.33 -1.92 0.08", "H -2.72 -2.53 -0.33", "H -2.89 -1.20 0.80", "C 2.90 -0.30 -0.05", "Si -1.56 -0.75 -2.67", "Si 2.13 0.92 -2.32", "H 2.65 -0.19 1.01", "H 3.02 -1.34 -0.32", "H 3.80 0.27 -0.28", "H -0.67 4.38 0.76", "O 0.81 1.76 -2.67", "H -5.74 -4.06 -0.41", "O -1.12 0.30 -3.84", "H -6.21 -3.04 0.97", "O -0.74 -2.13 -2.87", "H -2.35 3.95 1.14", "O 2.35 -0.27 -3.37", "O 3.43 1.86 -2.19", "H -3.12 -6.68 1.09", "O -3.13 -1.11 -2.90", "O -3.57 -5.90 -0.74", "O -1.75 3.48 -0.76", "C -1.69 4.35 0.37", "H -1.76 -5.88 0.27"]}, "run_times": ["the ground state of a slab in VASP, in PBEsol and then r²SCAN and then HSE06, with its answer to a field (146 atoms): 1,091 s on 16 vCPUs (AMD EPYC).", "a core hole of a slab in VASP, in PBEsol and then r²SCAN and then HSE06, 7 runs (146 atoms): 753 to 1,251 s each on 16 vCPUs (AMD EPYC, Intel Xeon)."]}